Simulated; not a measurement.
{"formula": "MnIn2O4", "space_group": "Fd-3m", "property": "refractive index and optical absorption", "method": {"name": "r²SCAN+U by independent particles, moved to HSE06's gap, without excitons, local fields, phonons or spin–orbit coupling", "program": "dft", "known_error": "We have no test on magnets, and in our tests on 54 other crystals with direct gaps over 1.2 eV, it missed the refractive index measured below the gap by 3% on average."}, "notes": ["In a magnet one shift for all transitions is crude, and those within an ion's own shell, which colour many such crystals, are missing.", "Spin–orbit coupling, which is left out, may change the gap and this spectrum.", "The onsets share the error of HSE06's gap. In our tests on eight chalcogenides of divalent manganese, HSE06 missed the measured gap by 0.3 eV on average, and was about 1 eV too narrow in the one oxide.", "The remaining notes are on the crystal's structure and ground state.", "In our tests on oxides of divalent Mn or Ni, the gap in r²SCAN with a U was mostly too narrow, by up to 1.8 eV.", "r²SCAN+U can choose the wrong magnetic order, or give one to a crystal that really has none."], "caution": "Some of these results are doubtful; see the notes after them.", "structure": {"origin_choice": 2, "cell": {"a": 9.049}, "sites": [["Mn", "8a", 0.125, 0.125, 0.125], ["In", "16d", 0.5, 0.5, 0.5], ["O", "32e", 0.2589, 0.2589, 0.2589]], "relaxed_in": "r²SCAN+U (U = 1.7 eV on Mn)", "starting_structure": "a calculated one from the Open Quantum Materials Database"}, "values": {"refractive_index_at_long_wavelengths": 1.97, "electronic_permittivity": 3.87, "refractive_index_at_589_nm": 2.05, "abbe_number": null, "onset_of_direct_absorption_at_1_per_μm_eV": 2.41, "onset_above_band_gap_eV": 0.04, "onset_of_direct_absorption_at_10_per_μm_eV": 4.49, "direct_absorption_at_589_nm_per_μm": 0, "efficiency_of_an_ideal_solar_cell_0.5_μm_thick_by_direct_absorption_percent": 13.3}, "ground_state": {"method": "r²SCAN+U", "program": "dft", "energy_above_hull_meV_per_atom": 0, "magnetic_order": "antiferromagnetic"}, "notes_on_the_results": {"notes": ["Every transition is moved up by 0.86 eV, which makes the least direct gap 2.38 eV, as in HSE06. That is also its band gap.", "The transition across r²SCAN+U's least direct gap, at Γ, is allowed: its Kane energy 2|p|²/m is 1.71 eV, as a mean over polarisations. That is summed over the 3 transitions within about 0.03 eV of the lowest.", "Up to 9 eV, the mean ε₂, smoothed, has peaks of 2.7 at 6.7 eV and 4.4 at 8.5 eV.", "The index rises by 0.0852 from 656 to 486 nm, for an Abbe number of 12.3, which doesn't count, since the crystal absorbs at or near those wavelengths.", "Sunlight (AM1.5G) offers 7.8 mA/cm² above the band gap of 2.38 eV, of which a film 500 nm thick on a mirror, with no reflection at its front, absorbs 6.9. With only the radiative loss of a perfect absorber with that gap, a film's efficiency would be 13.3%."]}, "run_times": {"this_property": ["HSE06 single point with band energies (14 atoms, 4×4×4 k-mesh, bands at 1 k-point, spin-polarised): 65 s on 16 vCPUs (AMD EPYC).", "r²SCAN+U single point with independent-particle optics, 2 runs (14 atoms, 6×6×6 k-mesh, spin-polarised): 38 s (1 k-point for the optics, 31 empty bands) and 4.2 min (51 empty bands) on 4 vCPUs (AMD EPYC).", "Together these used 36 vCPU-minutes."]}}